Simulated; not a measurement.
{"formula": "Sr2CoNpO6", "space_group": "P2_1/c", "property": "relaxed structure and formation energy", "method": {"name": "r²SCAN+U (U = 2.3 eV on Co)", "program": "dft", "known_error": "On oxides and halides with a U in our tests, it missed measured formation enthalpies by 0.03 eV per atom and volumes by 1% on average."}, "notes": ["A learned potential took the relaxation's first steps, and DFT finished it. No distortion of lower symmetry was looked for, except any that an order of spins or orbitals brings, so the crystal may be unstable against one.", "The values with spin–orbit coupling rest on a further run, with no atom moved and the spins started along c. All the others leave it out. With Pa to Cm we haven't tested the coupling's effect on the formation energy against measurement, and it can differ much between functionals and between programs.", "The hull is built from a list of measured and predicted phases of these elements, in the same method. Most of those were relaxed by a learned potential and then loosely by DFT, which in a few left the potential's cell as it was.", "The energies of the metals with a U, and of O₂, F₂ and Cl₂, each have a shift that is fitted to measured formation enthalpies.", "A label such as O1 counts that element's sites, in the structure's order.", "Our list of phases has no other structure of this formula, so none was compared.", "A partly filled 5f shell has several states in r²SCAN, and a calculation can end in one that is up to 0.1 eV per atom above the lowest, with another gap and another ranking of the magnetic orders.", "The moments on neptunium are the spins alone, without the orbital moment, which opposes the spin and is usually as large or larger. The real moments on neptunium, and their order, may be quite different, or they may vanish.", "Neptunium has no stable isotope, so this crystal is radioactive.", "With spin–orbit coupling a gap in r²SCAN+U is usually too narrow, so it needn't be nearer the real one than the gap without.", "r²SCAN+U can choose the wrong magnetic order, or give one to a crystal that really has none."], "caution": "Some of these results are doubtful; see the notes after them.", "structure": {"cell": {"a": 5.765, "b": 5.795, "c": 9.97, "beta": 125.23}, "sites": [["Sr", "4e", 0.2423, 0.0332, 0.749], ["Co", "2a", 0, 0, 0], ["Np", "2d", 0.5, 0, 0.5], ["O", "4e", 0.1827, 0.2134, 0.465], ["O", "4e", 0.2492, 0.7178, 0.4615], ["O", "4e", 0.3221, 0.0167, 0.252]], "relaxed_in": "r²SCAN+U (U = 2.3 eV on Co)", "before_relaxation": {"source": "a calculated one from the Alexandria database", "space_group": "P2_1/c", "cell": {"a": 5.806, "b": 5.851, "c": 10.042, "beta": 125.19}, "sites": [["Sr", "4e", 0.2415, 0.0343, 0.7489], ["Co", "2a", 0, 0, 0], ["Np", "2d", 0.5, 0, 0.5], ["O", "4e", 0.1821, 0.2129, 0.464], ["O", "4e", 0.249, 0.7187, 0.4607], ["O", "4e", 0.3243, 0.0176, 0.2526]]}}, "values": {"formation_energy_eV_per_atom": -2.958, "energy_above_hull_meV_per_atom": 0, "band_gap_eV": 2.23, "gap_is_direct": false, "least_direct_gap_eV": 2.31, "density_g_per_cm3": 6.92, "volume_Å3_per_atom": 13.6, "magnetic_order": "ferromagnetic", "kind_of_order_is_decided_in_this_method": true, "net_moment_μB_per_formula_unit": 4.0, "formation_energy_with_spin_orbit_eV_per_atom": -2.987, "band_gap_with_spin_orbit_eV": 1.95, "dimensions_of_bonding": 3, "is_polar": false, "nearest_neighbours_Å": {"Np–O": 2.06, "Co–O": 2.09, "Sr–O": 2.53}, "neighbours": {"Sr": "10 O at 2.53 to 3.26 Å [2 more O at 3.41 to 3.42 Å]", "Co": "6 O (2 at 2.09, 2 at 2.10 and 2 at 2.11 Å) [CoO₆ octahedron]", "Np": "6 O (4 at 2.06 and 2 at 2.07 Å) [NpO₆ octahedron]", "O1": "1 Np at 2.06 Å, 1 Co at 2.10 Å and 3 Sr (1 at 2.56, 1 at 2.79 and 1 at 2.85 Å)", "O2": "1 Np at 2.07 Å, 1 Co at 2.11 Å and 3 Sr (1 at 2.55, 1 at 2.77 and 1 at 2.88 Å)", "O3": "1 Np at 2.06 Å, 1 Co at 2.09 Å and 4 Sr (2 at 2.53 to 2.65 and 2 at 3.22 to 3.26 Å)"}, "shortest_distances_of_other_pairs_Å": {"Sr–Co": 3.38, "Sr–Np": 3.39}, "lowest_mixture_of_other_formulas": [{"formula": "Sr2NpO5", "space_group": "P2_1/c", "share_of_atoms": 0.8, "formation_energy_eV_per_atom": -3.377, "structure_is_by_analogy": true}, {"formula": "CoO", "space_group": "P6_3mc", "share_of_atoms": 0.2, "formation_energy_eV_per_atom": -1.233, "structure_is_from": "the Materials Project"}], "energy_above_that_mixture_meV_per_atom": -10}, "notes_on_the_results": {"notes": ["Through its 10 O, Sr shares faces with 2 Sr, 2 Co and 2 Np, edges with 4 Sr, 2 Co and 2 Np, and corners with 8 Sr. Through its 6 O, Co shares faces with 4 Sr, edges with 4 Sr, and corners with 6 Np. Through its 6 O, Np shares faces with 4 Sr, edges with 4 Sr, and corners with 6 Co.", "The formation energy is relative to fcc Sr (ferromagnetic in r²SCAN, unlike the real metal; the moments lower that metal by about 8 meV per Sr atom), Co's fitted energy, α-Np and O₂'s fitted energy.", "The CoO in the mixture lies 4 meV per atom below its usual form, which is in space group Fm-3m (COD 1533087).", "Occupations of the d shells' natural orbitals, out of 1 for each spin, with U = 2.3 eV on Co: Co, majority 1.00 × 2, 0.99, 0.98 × 2 and minority 0.99 × 2, 0.13 × 2, 0.04.", "The electrons with a U may settle in several states, and this is the lowest that a search found in this cell.", "The band gap runs from the top of the valence bands at the zone-boundary point k = (0.5, 0.5, −0.5) in the minority spin to the bottom of the conduction bands at Γ in the other. The least direct gap within one spin lies at Γ. r²SCAN puts the filled 5f levels of neptunium too high and the empty ones too low, so the real gap may be much wider than r²SCAN's, as it was by 1.5 to 2 eV in our tests of three dioxides. Here k is in the reciprocal axes of the conventional cell."]}, "run_times": {"relaxation_and_ground_state": ["The learned potential PET-OMat, first guess at the structure, which DFT may not use (20 atoms): 8 s on 4 vCPUs (Intel Xeon).", "r²SCAN+U single point, 10 runs (20 atoms): from 42 s (36 k-points, light settings) to 10 min (36 k-points, spin-polarised) on 4 vCPUs (Intel Xeon), summing to 28 min.", "r²SCAN+U single point, 36 runs (spin-polarised): from 13 s (40 atoms, 16 k-points, light settings) to 4.4 min (40 atoms, 80 k-points) on 16 vCPUs, summing to 41 min.", "r²SCAN+U search for the lowest filling of the orbitals, 2 runs (20 atoms, 8 k-points, spin-polarised, light settings): 40 s to 5.7 min each on 4 vCPUs (Intel Xeon).", "r²SCAN+U relaxation, 4 runs (20 atoms): from 59 s (150 k-points, 2 steps) to 2.6 min (36 k-points, 10 steps) on 16 vCPUs (Intel Xeon), summing to 6.9 min.", "r²SCAN+U single point with band energies, 3 runs (20 atoms, spin-polarised): from 18 s (24 k-points, bands at 15 k-points) to 70 s (160 k-points, bands at 97 k-points) on 16 vCPUs (Intel Xeon), summing to 2.5 min.", "r²SCAN+U+SOC single point with band energies, 2 runs (20 atoms, 24 k-points): 88 s (bands at 15 k-points) and 13 min (with a search for the band edges over many further k-points) on 16 vCPUs (Intel Xeon).", "Together these used 20 vCPU-hours."]}}